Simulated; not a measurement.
{"subject": "Segregation of S in place of Ni to the Σ3 (111)[1-10] symmetric tilt boundary of NiSi2 (fluorite)", "series": ["Guests in place of Ni at the Σ3 (111)[1-10] symmetric tilt boundary of NiSi2 (fluorite), in which the guest changes", "S in place of Ni at the grain boundaries of NiSi2 (fluorite), in which the boundary changes"], "method": "Plane-wave PAW r²SCAN, at a cutoff of 480 eV, with no spin–orbit coupling, zero-point energy or entropy. The periodic cell has 210 sites and one guest for every 0.88 nm² of the boundary, 10.1 Å from its images. Its size is fixed, and its second boundary, whose atoms are held, is 16.4 Å away. The learned potential PET-MAD proposed forms at the boundary from 14 starts. r²SCAN relaxed 1 of those forms, mostly the likeliest to be lowest. The perfect crystal, in a cell of 96 sites, was searched likewise. Throughout, the perfect crystal included, the guest replaces one Ni atom. It may prefer another sort of site, which isn't compared here. A guest beside a vacancy wasn't tried, and a large one may lie lower there. Relaxations ran to 0.015 eV/Å, looser than the program's default, on 4 k-points with a Gaussian smearing of 0.25 eV. Each energy is a single point on 21 k-points, at a smearing of 0.15 eV, with a search for lower electronic states, extrapolated to no smearing. In those the program solves a few k-points and interpolates to the rest, which isn't its default, and the search's trials take a coarser mesh. The other cells' meshes are about as dense. The other methods are such single points on r²SCAN's lowest structures, scaled to their own volume of NiSi2: PBEsol (360 eV, lengths × 1.0007) and RPBE (360 eV, lengths × 1.0174). Neighbours are an element's atoms up to 1.25 times as far as its nearest. A segregation energy is a form's energy less that of the guest's lowest form in the perfect crystal, so a negative one means that the boundary binds it. Whether the guest would dissolve or precipitate isn't tested.", "known_errors": "In our tests on 6 cases in conducting compounds, twice the area moved the lowest segregation energy by 0.03 eV on average (3% of the mean size, and at most 0.05 eV), and the change in the work of separation by 0.02 eV on average (2% of the mean size, and at most 0.03 eV). Harder searches on other potentials found a form over 0.05 eV lower, in the bulk or at the boundary, in 1 of 20 random cases, and on the faces in 1 of 20. The wider cells were of NiAl, RuAl and TiN, the searches were in those, ZrN and TaN, and neither had a silicide or an antisite. ", "lab_check": "Too few measurements could be compared to pass or fail our segregation energies in conducting compounds. Against the only one, a loosely measured free energy in NiAl, r²SCAN bound the guest too strongly, by 438% of the measured size.", "clean_boundary": {"method": "r²SCAN", "crystal": "fluorite", "sigma": 3, "disorientation_deg": 60.0, "energy_J_m2": 0.639, "excess_volume_A": 0.82, "work_of_separation_J_m2": 1.59, "roomiest_hole_radius_A": 2.51, "roomiest_hole_radius_in_the_bulk_A": 2.33, "repeat_in_coincidence_cells": 1, "found_by": "A search of 7,980 trials on interatomic potentials, ranked by the learned PET-MAD, varied the grains' slide, the boundary's number of atoms and its repeat, at the crystal's composition. r²SCAN relaxed the lowest candidates, and this is the lowest of those that ended soundly, or the simplest that ties with it."}, "in_the_perfect_crystal": [{"form": "in place of Ni", "r²SCAN": {"site_without_the_guest": {"neighbours": "8 Si at a mean 2.33 Å", "Voronoi_volume_A3": 11.0}, "guest_off_that_site_A": 0.98, "guest_to_neighbours_A": {"Si": [2.23, 2.23, 2.23, 2.23]}, "guest_Voronoi_volume_A3": 14.2, "largest_move_of_the_host_A": 0.33, "guest_Bader_charge_e": -1.74}}], "at_the_boundary": [{"form": "off its site, 0.4 Å from the plane, with one Ni site left empty 1.6 Å away", "such_places_per_nm2": 15.92, "r²SCAN": {"site_without_the_guest": {"neighbours": "7 Si at a mean 2.31 Å", "Voronoi_volume_A3": 12.6}, "guest_off_that_site_A": 1.65, "guest_to_neighbours_A": {"Ni": [2.28], "Si": [2.42, 2.42, 2.42, 2.91, 2.92, 2.92]}, "guest_Voronoi_volume_A3": 17.4, "largest_move_of_the_host_A": 0.31, "guest_Bader_charge_e": -1.02, "segregation_energy_eV": -2.46}}], "lowest_form": {"segregation_energy_eV": {"r²SCAN": -2.46, "PBEsol": -2.4, "RPBE": -2.18}, "agreement": "The methods agree on the sign. In r²SCAN, PBEsol and RPBE the boundary binds the guest. They span 0.28 eV, or 11% of the largest."}, "cohesion": {"method": "The cell is parted at the weakest cut that was found for the clean boundary (others may be as weak) by 13 Å of vacuum, with a dipole correction, and relaxed. The change in the work of separation is the guest's energy on the faces less that in its lowest form at the boundary (Rice and Wang's measure), so a positive one strengthens it and a negative one embrittles it. This is ideal brittle parting, with no plasticity, and it matters only as far as the guest gathers there. r²SCAN relaxed 1 of the potential's forms on the faces.", "lab_check": "Too few measurements could be compared to pass or fail our changes to cohesion in conducting compounds. r²SCAN had the right sign for 0 of 2 guests that mechanical tests find to strengthen NiAl's boundaries, or for 2 of 2 with the guest left where the cut finds it. No other compound was checked.", "with_the_guest_in_its_lowest_form_on_or_just_under_either_face": {"form": "1.2 Å beyond the outermost plane of a face that ends in Si, with one Ni site left empty 1.9 Å away", "r²SCAN": {"site_without_the_guest": {"neighbours": "7 Si at a mean 2.30 Å"}, "guest_off_that_site_A": 1.91, "guest_to_neighbours_A": {"Si": [2.35, 2.35, 2.36]}, "largest_move_of_the_host_A": 0.22, "guest_Bader_charge_e": -1.13, "change_in_work_function_eV": 0.05, "segregation_energy_eV": -3.68}, "change_in_work_of_separation_eV_per_guest": {"r²SCAN": -1.22, "PBEsol": -0.87, "RPBE": -1.07}, "at_this_coverage": {"r²SCAN": {"J_m2": -0.22, "percent_of_the_clean_work": -14.0}}, "agreement": "The methods agree on the sign. In r²SCAN, PBEsol and RPBE it lowers the work of separation of the boundary. They span 0.35 eV, or 29% of the largest."}, "with_the_guest_left_where_that_cut_finds_it": "the same form"}, "structure": {"about": "The lowest form at the boundary, relaxed in r²SCAN, in Å, from the guest outwards. The boundary is normal to z.", "cell": [[9.521, -3.298, 0.0], [7.617, 6.597, 0.0], [0.0, 0.0, 32.734]], "atoms": "S 0.00 0.00 0.00; Ni 0.00 -0.01 2.28; Si -2.00 -1.17 -0.68; Si -0.02 2.32 -0.68; Si 2.02 -1.15 -0.68; Si 0.00 2.36 1.71; Si -2.04 -1.19 1.71; Si 2.04 -1.19 1.71; Si 1.89 1.09 -2.33; Si 0.00 -2.19 -2.33; Si -1.90 1.09 -2.33; Si 0.00 0.00 -3.57; Si 1.90 1.10 3.10; Si -1.91 1.09 3.10; Si 0.00 -2.21 3.10; Ni 1.84 3.26 -1.65; Ni 1.90 -3.23 -1.65; Ni 3.75 0.02 -1.64; Ni -3.75 -0.03 -1.65; Ni -1.90 3.24 -1.64; Ni -1.86 -3.27 -1.64; Si 3.82 2.24 -0.76; Si -3.86 2.19 -0.76; Si 0.02 -4.44 -0.76; Ni -1.92 3.30 2.55; Ni 1.91 3.30 2.55; Ni 3.82 0.00 2.55; Ni -3.82 -0.01 2.55; Ni -1.90 -3.32 2.55; Ni 1.91 -3.32 2.55; Si 0.00 0.00 4.63; Si 3.82 2.21 1.65; Si -3.83 2.20 1.65; Si 0.00 -4.42 1.65; Si -0.03 4.45 -2.27; Si 3.86 -2.21 -2.27; Si -3.85 -2.25 -2.27; Ni 0.00 -2.16 -4.70; Ni -1.87 1.08 -4.70; Ni 1.87 1.08 -4.70; Si 0.00 4.41 3.17; Si 3.79 0.00 -3.89; Si -1.90 -3.29 -3.89; Si -1.90 3.28 -3.89; Si 3.83 -2.21 3.17; Si -3.83 -2.22 3.17; Si 1.88 3.29 -3.91; Si 1.91 -3.28 -3.90; Si -3.79 -0.01 -3.91; Si -5.71 -1.10 -0.77; Si -1.92 -1.11 -5.44; Si 1.92 -1.11 -5.44; Si 0.00 2.22 -5.44; Ni -1.87 1.08 5.52; Ni 0.00 -2.16 5.52; Ni 1.87 1.08 5.52; Si -5.71 -1.10 1.64; Si -3.81 -0.01 4.79; Si -1.91 3.30 4.78; Si 1.90 3.30 4.79; Si -1.91 -3.30 4.78; Si 3.81 0.00 4.78; Si 1.91 -3.30 4.79; Si 5.71 1.10 -2.21; Ni 3.83 -2.20 -4.69; Ni -0.01 4.42 -4.69; Ni -3.83 -2.22 -4.69; Si 5.71 1.09 3.14; Si 0.00 2.20 6.29; Si -1.90 -1.10 6.29; Si 1.91 -1.10 6.29; Si -0.01 -4.38 -5.40; Si -3.79 2.20 -5.41; Si 3.80 2.18 -5.41; Ni 0.00 4.40 5.58; Ni -3.81 -2.21 5.58; Ni 3.81 -2.20 5.58; Si 0.01 -2.17 -7.00; Si -1.88 1.09 -7.00; Si 1.89 1.10 -7.00; Ni 5.71 1.10 -4.65; Si -3.79 2.19 6.28; Si 3.79 2.18 6.28; Si 0.00 -4.38 6.28; Si -5.71 -1.10 -5.42; Ni 5.71 1.10 5.58; Ni -1.91 -1.11 -7.79; Ni 1.92 -1.10 -7.79; Ni 0.00 2.21 -7.79; Si 0.00 -2.18 7.85; Si -1.89 1.09 7.85; Si 1.89 1.09 7.85; Si -3.80 -2.20 -7.00; Si 3.81 -2.19 -7.00; Si 0.00 4.40 -7.00; Si 0.00 0.00 -8.53; Si -5.71 -1.10 6.31; Ni 0.00 -4.38 -7.74; Ni -3.80 2.20 -7.74; Ni 3.80 2.19 -7.75; Ni -1.90 -1.10 8.64; Ni 1.90 -1.10 8.64; Ni 0.00 2.20 8.64; Si -3.81 -2.20 7.88; Si 3.81 -2.20 7.88; Si 0.00 4.40 7.88; Si 5.71 1.10 -6.98; Si 1.90 -3.30 -8.53; Si -3.81 0.01 -8.53; Si 3.82 0.00 -8.53; Si 1.91 3.30 -8.53; Si -1.91 -3.30 -8.53; Si -1.91 3.31 -8.53; Si 0.00 0.00 9.40; Ni 0.00 -4.38 8.62; Ni 3.79 2.19 8.62; Ni -3.79 2.19 8.62; Ni -5.71 -1.10 -7.76; Si 5.71 1.10 7.88; Si 3.82 -0.01 9.39; Si -1.92 -3.30 9.39; Si -1.90 3.31 9.39; Si 1.90 -3.29 9.40; Si 1.90 3.30 9.40; Si -3.81 0.00 9.40; Si -1.91 -1.09 -10.12; Si 1.91 -1.09 -10.12; Si 0.00 2.21 -10.12; Ni -5.71 -1.10 8.64; Ni 0.00 0.01 -10.84; Si 0.00 -4.39 -10.10; Si -3.81 2.21 -10.10; Si 3.81 2.20 -10.10; Si 1.90 -1.10 10.98; Si -1.91 -1.09 10.98; Si 0.00 2.20 10.98; Ni 1.90 -3.30 -10.83; Ni -3.81 0.01 -10.83; Ni -1.91 -3.30 -10.83; Ni 3.82 0.01 -10.83; Ni -1.91 3.31 -10.83; Ni 1.91 3.31 -10.83; Si -5.71 -1.09 -10.11; Ni 0.00 0.01 11.71; Si 0.00 -4.39 10.97; Si 3.80 2.20 10.97; Si -3.81 2.20 10.97; Si 0.00 -2.19 -11.63; Si 1.91 1.11 -11.63; Si -1.91 1.11 -11.63; Ni -1.91 -3.30 11.69; Ni 3.81 0.00 11.69; Ni -1.91 3.31 11.69; Ni 1.90 -3.29 11.70; Ni -3.81 0.01 11.70; Ni 1.90 3.30 11.70; Si 3.80 -2.19 -11.63; Si -3.81 -2.19 -11.63; Si -5.72 -1.09 10.99; Si 0.00 4.40 -11.63; Si -0.01 -2.20 12.50; Si 1.90 1.10 12.50; Si -1.91 1.11 12.50; Si 5.71 1.11 -11.64; Si 3.81 -2.19 12.50; Si -3.81 -2.19 12.50; Si 0.00 4.40 12.50; Si 0.00 0.01 -13.29; Si 5.71 1.10 12.50; Si 1.90 -3.28 -13.28; Si -1.91 -3.29 -13.28; Si -3.81 0.02 -13.28; Si 3.81 0.01 -13.28; Si 1.90 3.31 -13.28; Si -1.91 3.32 -13.28; Ni 0.00 -2.19 -13.86; Ni 1.90 1.11 -13.86; Ni -1.91 1.11 -13.86; Si 0.00 0.01 14.16; Ni 3.81 -2.19 -13.86; Ni -3.81 -2.18 -13.86; Ni 0.00 4.41 -13.86; Si -1.91 -3.29 14.15; Si 3.81 0.01 14.15; Si 1.90 -3.28 14.15; Si -1.91 3.31 14.15; Si -3.81 0.01 14.15; Si 1.90 3.31 14.15; Ni 0.00 -2.19 14.72; Ni 1.90 1.11 14.72; Ni -1.91 1.12 14.72; Si 1.90 -1.09 -14.73; Si -1.91 -1.09 -14.73; Si 0.00 2.21 -14.73; Ni 5.71 1.11 -13.86; Ni 3.81 -2.19 14.73; Ni -3.81 -2.19 14.73; Si 0.00 -4.39 -14.73; Ni 0.00 4.41 14.73; Si 3.81 2.21 -14.73; Si -3.81 2.21 -14.73; Si 1.90 -1.09 15.60; Si -1.91 -1.09 15.60; Si 0.00 2.21 15.60; Ni 5.71 1.11 14.72; Si -5.71 -1.09 -14.73; Si 0.00 -4.39 15.60; Si 3.81 2.21 15.60; Si -3.81 2.21 15.60; Si -5.71 -1.09 15.60"}, "run_times": ["relaxations with the learned potential PET-MAD, which propose the guest's sites, 3 runs (96 to 210 atoms): 116 to 438 s each on 16 vCPUs (AMD EPYC, Intel Xeon).", "r²SCAN relaxation, 6 runs (96 atoms): 52 to 532 s each on 8 vCPUs (AMD EPYC, Intel Xeon).", "r²SCAN single point, with a search for lower electronic states, in the DFT code, 2 runs (96 atoms): 416 to 936 s each on 8 vCPUs (AMD EPYC, Intel Xeon).", "PBEsol stresses of the perfect crystal, for its lattice, in the DFT code (3 atoms): 6 s on 16 vCPUs (AMD EPYC).", "PBEsol single point, with a search for lower electronic states, in the DFT code, 2 runs (96 atoms): 155 to 729 s each on 8 vCPUs (AMD EPYC, Intel Xeon).", "RPBE stresses of the perfect crystal, for its lattice, in the DFT code (3 atoms): 6 s on 16 vCPUs (AMD EPYC).", "RPBE single point, with a search for lower electronic states, in the DFT code, 2 runs (96 atoms): 210 to 568 s each on 8 vCPUs (AMD EPYC, Intel Xeon).", "r²SCAN relaxation, 3 runs (210 atoms): 12 to 20 s each on one H200.", "r²SCAN relaxation, 3 runs (210 atoms): 384 to 1,059 s each on 16 vCPUs (AMD EPYC, Intel Xeon).", "r²SCAN single point, with a search for lower electronic states, in the DFT code, in which at least one calculation stopped for want of memory (210 atoms): 977 s on 16 vCPUs (AMD EPYC).", "r²SCAN single point, with a search for lower electronic states, in the DFT code, 4 runs (210 atoms): 56 to 98 s each on one H200.", "PBEsol single point, with a search for lower electronic states, in the DFT code (210 atoms): 539 s on 16 vCPUs (AMD EPYC).", "PBEsol single point, with a search for lower electronic states, in the DFT code, 2 runs (210 atoms): 24 to 32 s each on one H200.", "RPBE single point, with a search for lower electronic states, in the DFT code (210 atoms): 640 s on 16 vCPUs (AMD EPYC).", "RPBE single point, with a search for lower electronic states, in the DFT code, 3 runs (210 atoms): 28 to 42 s each on one H200.", "PBEsol single point, with a search for lower electronic states, in the DFT code (210 atoms): 31 s on one H100."]}